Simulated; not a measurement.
{"material": "amorphous Hf₅₃Sc₄₇ oxide", "nominal_atomic_percent": {"Hf": 19.17, "O": 63.83, "Sc": 17.0}, "how_its_cells_were_made": "The learned potential PET-MAD-S 1.6 cooled 6 melts of about 100 atoms (starting temperature 3900 to 4500 K) at 86 to 290 K/ps, with its pressure corrected to DFT's, to 45% of their starting temperature, and then to 300 K in a few ps. VASP, in r²SCAN+rVV10 without spin, then relaxed each glass's atoms and volume at 0 K. Springs kept the hot anions from pairing. So fast a quench leaves more disorder than a real glass has, and the composition may really crystallise or unmix.", "cell": "Number 5 of 6. One cell's values scatter about the glass's.", "atoms_in_the_cell": {"Hf": 19, "O": 62, "Sc": 16}, "structure": {"method": "A learned potential's quench, last relaxed in r²SCAN+rVV10 by our DFT code.", "cubic_cell_side_angstrom": 10.504, "positions_angstrom": {"Hf": [[4.0, 8.24, 7.65], [1.13, 1.49, 9.44], [3.6, 9.71, 0.31], [4.78, 5.66, 9.47], [9.56, 6.68, 2.04], [10.45, 4.52, 7.59], [1.84, 7.06, 5.45], [3.14, 0.87, 6.22], [1.18, 7.61, 10.07], [8.49, 1.69, 7.44], [1.3, 9.64, 3.04], [7.44, 4.09, 10.37], [8.48, 9.61, 3.25], [8.77, 6.92, 5.42], [6.25, 9.65, 5.68], [9.96, 1.86, 1.85], [6.98, 4.77, 7.35], [2.75, 6.58, 2.18], [0.4, 9.69, 7.05]], "O": [[10.22, 8.3, 3.16], [5.84, 5.46, 0.69], [4.97, 5.41, 7.48], [2.93, 0.06, 2.15], [8.39, 2.67, 0.88], [9.33, 2.7, 3.57], [4.96, 7.76, 9.44], [4.55, 6.01, 2.97], [8.66, 3.66, 8.6], [10.0, 0.68, 8.6], [7.05, 5.91, 9.07], [1.81, 0.57, 7.7], [1.63, 0.02, 4.95], [4.05, 2.62, 3.12], [2.62, 8.2, 3.74], [5.65, 0.38, 2.26], [9.86, 3.21, 6.2], [7.04, 5.67, 5.46], [5.47, 8.27, 4.39], [10.15, 0.32, 3.32], [2.94, 4.34, 1.67], [4.68, 8.4, 1.48], [9.18, 5.72, 3.87], [8.01, 8.65, 5.08], [1.29, 2.31, 3.07], [6.12, 3.58, 8.85], [9.67, 0.55, 6.13], [7.09, 0.34, 7.08], [6.15, 8.25, 7.15], [7.7, 0.73, 9.42], [6.57, 3.55, 3.36], [0.33, 5.88, 9.24], [7.6, 8.52, 9.9], [3.51, 4.05, 9.34], [4.51, 10.08, 7.25], [1.19, 3.33, 8.58], [1.97, 8.42, 1.29], [8.9, 5.97, 7.23], [0.42, 0.34, 0.57], [8.44, 0.13, 1.48], [5.24, 0.17, 10.0], [1.84, 5.76, 3.83], [4.06, 4.46, 5.2], [2.99, 1.27, 10.29], [5.72, 2.84, 0.65], [10.5, 7.86, 5.87], [4.1, 2.26, 7.37], [2.15, 8.65, 6.8], [7.3, 3.05, 6.27], [9.88, 7.99, 0.44], [2.92, 6.34, 10.35], [0.86, 6.04, 1.32], [3.74, 7.03, 6.06], [8.54, 5.69, 0.59], [10.26, 8.56, 8.62], [2.6, 8.9, 9.29], [2.15, 2.64, 5.64], [0.84, 2.84, 0.58], [1.53, 5.37, 6.62], [7.75, 7.9, 2.26], [7.29, 0.39, 4.28], [4.65, 0.36, 4.83]], "Sc": [[1.71, 4.59, 10.39], [6.78, 1.09, 0.74], [8.14, 3.89, 4.52], [2.69, 2.13, 1.71], [0.25, 1.79, 4.87], [3.27, 4.06, 6.98], [6.44, 9.71, 8.68], [4.63, 2.28, 9.3], [5.13, 6.22, 4.9], [9.25, 9.92, 10.15], [5.06, 4.2, 2.17], [8.83, 6.91, 9.3], [4.46, 9.45, 3.23], [5.79, 1.69, 3.76], [2.59, 3.84, 4.01], [6.41, 7.53, 0.82]]}}, "density": {"method": "The volume that VASP's r²SCAN+rVV10 gave after the learned potential's quench.", "known_error": "It was 4% from the measured density (root mean square) in 45 oxide glasses and dense films.", "g_per_cm3": 7.31}, "thermal_conductivity": {"method": "Calculated by the harmonic theory of Allen and Feldman, in r²SCAN+rVV10 without spin, by our plane-wave PAW DFT code. That relaxed the cell's atoms again at its volume, to 0.003 eV/Å, and found its force constants by perturbation theory, at 500 eV and Γ. They were interpolated to 4×4×4 wavevectors, with the long-ranged forces of the Born charges. A mode's diffusivity sums its couplings to the others by the heat flux, and we gave that sum's delta function a Gaussian's standard deviation of 1.2 meV, which is four spacings of the lower half of the modes. The modes have Bose–Einstein statistics, and the structure is frozen at every temperature. Anharmonicity, the long free paths of sound waves, any electrons' heat and a film's interfaces are left out.", "known_error": "It usually reads low, and it failed its check on films. For about 55 bulk oxide glasses at room temperature, it gave a median 0.8 of the measured value, and 0.65 to 1.1 for eight in ten. About a quarter of those were measured as diffusivities, which we multiplied by our own heat capacities. For 19 oxide and nitride films the median was 0.8 too, but that range was 0.5 to 1.6, and it predicted the changes between one laboratory's films no better than assuming none. In–Zn and In–Ga–Zn oxides read 0.45 to 0.75, and no oxide of Hf or Zr could be checked. Other temperatures are nearly unchecked, and the cold values can be much lower still, as Si₃N₄'s was at 100 K.", "at_300_k_w_per_m_k": 0.932, "along_x_y_and_z_at_300_k_w_per_m_k": [0.952, 0.89, 0.954], "by_temperature_w_per_m_k": {"100 K": 0.435, "150 K": 0.624, "200 K": 0.764, "250 K": 0.863, "300 K": 0.932, "400 K": 1.02, "500 K": 1.06, "600 K": 1.09}}, "dielectric_response": {"method": "Perturbation theory in r²SCAN+rVV10 by our DFT code, on a shifted 2×2×2 mesh, with the ions' part from the harmonic modes at Γ. One soft mode can dominate that part in a cell.", "known_error": "These weren't themselves checked against measurements. In 356 oxide cells both constants were a median 2% above those of a method in VASP, whose static constant erred by about 25% against measured oxides. That one was 1.6 to 1.8 times too high for five of nine films with much La or Zr, and only 0.4 to 0.6 of the four highest measured constants, those of Nb₂O₅, SrTa₂O₆, LaLuO₃ and a bismuth borate.", "electronic_dielectric_constant": 4.44, "static_dielectric_constant": 20.2, "mean_born_charges_e": {"Hf": 4.97, "O": -2.5, "Sc": 3.79}}, "notes_on_the_results": {"remarks": ["2 of the 6 melts showed Bragg peaks at first, and ended amorphous only when cooled again, faster."]}, "run_times": ["r²SCAN+rVV10 relaxation, perturbation theory with a field and Allen–Feldman sums in our DFT code (97 atoms): 649 s on 16 vCPUs (AMD EPYC)."]}